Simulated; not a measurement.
{"formula": "Cs2CdBr4", "space_group": "Pnma", "property": "effective masses", "method": {"name": "r²SCAN+rVV10 without spin–orbit coupling or phonons, as the bare bands' conductivity masses, averaged over each edge's carriers at 300 K", "program": "The DFT code and BoltzTraP2 26.3.1", "known_error": "In our tests against HSE06 with spin–orbit coupling, r²SCAN's mean masses were 8% off for the electrons of 12 semiconductors and 13% off for the holes of nine, which were mostly too light."}, "notes": ["A carrier's mass is the harmonic mean over directions.", "The distance to the next band is the least at one k-point, among the states within 0.1 eV of the edge.", "The remaining notes are on the crystal's structure and ground state.", "A real form can lie above another if it is made at high pressure or temperature. DFT can also misrank two forms, as r²SCAN puts rutile above anatase, and hcp Co above bcc.", "The gap of a halide in r²SCAN+rVV10 is typically 25 to 35% too narrow, by our tests."], "caution": "The crystal's structure or ground state is in some doubt; see the notes after the results.", "values": {"electron_mass_mₑ": 0.44, "electron_masses_by_direction_mₑ": {"along b": 0.41, "along a": 0.43, "along c": 0.48}, "electron_density_of_states_mass_mₑ": 0.43, "effective_density_of_conduction_states_at_300_K_per_cm3": 7e+18, "conduction_bottom_at": "Γ", "distance_to_the_next_conduction_band_eV": 0.48, "hole_mass_mₑ": 1.4, "hole_masses_by_direction_mₑ": {"along b": 0.5, "along c": 12, "along a": 14}, "hole_density_of_states_mass_mₑ": 3.0, "effective_density_of_valence_states_at_300_K_per_cm3": 1.3e+20, "valence_top_at": "Γ", "distance_to_the_next_valence_band_eV": 0.0}, "structure": {"cell": {"a": 10.259, "b": 7.8, "c": 13.747}, "sites": [["Cs", "4c", 0.021, 0.25, 0.1688], ["Cs", "4c", 0.3808, 0.25, 0.9138], ["Cd", "4c", 0.2778, 0.25, 0.5768], ["Br", "4c", 0.0279, 0.25, 0.9022], ["Br", "4c", 0.1809, 0.25, 0.4017], ["Br", "8d", 0.1711, 0.5159, 0.6557]], "relaxed_in": "r²SCAN+rVV10", "starting_structure": "a measured one from the Crystallography Open Database"}, "ground_state": {"method": "r²SCAN+rVV10", "program": "dft", "energy_above_hull_meV_per_atom": 23, "magnetic_order": "none"}, "notes_on_the_results": {"notes": ["The remaining notes are on the crystal's structure and ground state.", "Another structure of this formula, one built by analogy with a form of Cs₂CdCl₄, in space group I4/mmm, lies 17 meV per atom below the crystal."]}, "run_times": {"this_property": ["r²SCAN+rVV10 single point with band energies, 6 runs (28 atoms, 12 k-points): from 18 s (bands at 16 k-points) to 2.5 min (bands at 320 k-points) on 16 vCPUs, summing to 9.0 min.", "BoltzTraP2, band interpolation and Boltzmann transport (28 atoms, 13 bands, 370 irreducible k-points): 8 s on 4 vCPUs (AMD EPYC).", "Together these used 2.4 vCPU-hours."]}}